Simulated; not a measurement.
{"material": "amorphous SiO₂/largely crystalline HfO₂ with an oxide layer of 50% Dy and 50% Pr", "family": "dipole layers between amorphous silica and largely crystalline hafnia", "design": {"dopant": "Pr", "codopant": "Dy", "share": 50}, "added_cations_1e14_per_cm2": {"Dy": 3.63, "Pr": 3.63}, "method": "Learned potentials made this structure. NEP89 quenched the two films, and PET-MAD relaxed them, and then, with every mass set to 25 u, melted the middle of the stack at 5000 K, held it at 3200 K for 4.5 ps, cooled it to 1400 K in 9 ps and then to 100 K, and relaxed it. r²SCAN in our DFT code at 500 eV (PAW, Γ point, dipole correction) then relaxed it for up to 12 steps, towards 0.12 eV/Å. Atoms tagged 0 stayed where the potentials put them, and those tagged 2 moved as one body. The undoped stacks' and crystalline oxides' values were calculated beforehand in our DFT code, with the same PAW files. A threshold shift is the vacuum step of a blank, which is the same stack with a layer of HfO₂, less this stack's. The learned potential is poor for open 4f shells, so it melted Y in place of Dy, and only the DFT relaxation tells the two apart. There Dy is trivalent, with its 4f electrons held in the core, so their levels are left out of the gap. The learned potential is poor for open 4f shells, so it melted La in place of Pr, and only the DFT relaxation tells the two apart. There Pr is trivalent, with its 4f electrons held in the core, so their levels are left out of the gap.", "check_against_measurements": "This method missed its check: for six elements, differences between mean shifts were 0.32 V off, where 0.25 was allowed and predicting no change gives 0.44. That supports a large change's direction, and not its size. The other quantities are unchecked. Measured with Dy alone, in other stacks: about −0.25 V from a 1 nm cap, of which an unknown share reached the interface (Van Elshocht et al., Journal of Vacuum Science and Technology B 27, 209, 2009). No measured shift was compared for Pr.", "limits": "There is no silicon channel, gate metal or fixed charge, and the layer was put at the interface by hand. The potentials have no explicit long-range electrostatics. PET-MAD's energies favour large dipoles more than r²SCAN's do, so it probably exaggerates differences between layers. The slab's free faces can set its gap. The melt's height is fixed by an assumed volume for each oxide, which the added thickness mostly repeats.", "note": "This is one small glass. Its step scatters from glass to glass by 0.6 to 1.2 V, depending on the layer, so only the mean of many is a prediction. A state's shares are as our DFT code divides it among the atoms, and another division would give other shares.", "caution": "Some of these results are doubtful; see the notes after them.", "zero_of_the_shifts": "The blank only adds HfO₂ to HfO₂, which should shift nothing, yet its vacuum step lies 0.26 ± 0.05 V from that of the stack with no layer, for an unknown cause. So the zero of these shifts is unsure by about that much, and those from the blank were mostly more negative than the measured ones.", "threshold_shift_of_all_cells_V": {"mean": -0.549, "standard_error": 0.068, "cells": 128, "mean_from_the_stack_with_no_layer": -0.284}, "r2SCAN": {"vacuum_step_hafnia_less_silica_eV": -2.048, "slab_gap_eV": 3.808, "highest_filled_state_shares": {"Si": 0.0, "O": 0.95, "Hf": 0.01, "Pr": 0.03, "Dy": 0.01}, "lowest_empty_state_shares": {"Si": 0.0, "O": 0.4, "Hf": 0.6, "Pr": 0.0, "Dy": 0.0}, "threshold_shift_V": -0.044, "largest_force_left_eV_per_angstrom": 0.137, "dopants": {"Dy": {"effective_coordination_number": 5.27, "oxygen_bond_angstrom": 2.252, "share_of_its_oxygens_on_Si": 0.42, "share_of_its_oxygens_on_Hf": 0.42}, "Pr": {"effective_coordination_number": 5.54, "oxygen_bond_angstrom": 2.434, "share_of_its_oxygens_on_Si": 0.48, "share_of_its_oxygens_on_Hf": 0.48}}, "Si_O_Si_bridges": 42, "oxygens_on_one_Si": 12, "O_O_bonds": 0}, "structure_from_the_learned_potentials": {"cell_angstrom": [10.5, 10.5, 29.0], "elements": "Si O Si Si Si O O O O Si O O Si O O O O O Si O O Si O O Si Si O Si O Si O O O O Si O O Si O Si O O O Si Si O Si Si Si O Si O O O Si O O O O O O O O Si O O O O O Si O O O Hf Hf Hf Hf Hf Hf O Hf O Hf O O O O O Hf Hf O O O O Hf O O O Hf O O O O O Hf O O O O Hf Hf Hf Hf O O O O O O O O Hf O Hf O O O Hf O O O O Hf O O O O Hf O Hf O O Hf O Pr Pr O O O Dy O O O Dy Pr O O Pr O O Dy Dy O O", "tags": "11110110001110111110001100100110001001000111100100111100011001000011011112122121111121212221122221111212121121221211221111211221112211222222122211111111111111111111", "positions_angstrom": [[8.439, 8.931, 11.672], [9.334, 10.277, 11.895], [7.341, 4.862, 13.685], [2.146, 7.055, 9.404], [8.864, 7.868, 6.31], [7.61, 1.774, 12.13], [1.185, 5.716, 9.58], [5.533, 2.681, 6.648], [7.373, 4.471, 6.008], [2.384, 2.802, 8.863], [0.389, 6.292, 18.134], [9.433, 4.175, 10.159], [5.058, 4.678, 11.745], [10.433, 10.126, 8.538], [4.395, 9.728, 10.267], [8.904, 1.291, 9.799], [8.717, 8.292, 10.222], [3.255, 1.646, 9.634], [7.661, 7.496, 9.286], [9.747, 3.645, 5.359], [7.304, 3.575, 8.452], [9.928, 2.061, 5.739], [6.265, 5.455, 12.609], [0.182, 3.687, 14.377], [4.35, 5.27, 8.767], [6.373, 3.944, 7.158], [2.128, 7.754, 10.83], [0.784, 9.171, 7.526], [3.167, 4.187, 8.648], [3.212, 3.051, 15.53], [0.623, 4.668, 11.968], [6.188, 0.344, 5.629], [8.029, 0.079, 7.474], [1.421, 7.861, 8.212], [0.524, 4.482, 10.346], [2.064, 2.247, 7.4], [4.922, 0.519, 7.981], [5.967, 1.671, 12.01], [10.311, 8.581, 6.389], [8.949, 4.845, 6.14], [3.718, 6.763, 8.847], [10.102, 2.235, 12.189], [8.725, 7.941, 12.882], [8.462, 4.595, 8.966], [4.555, 0.682, 9.552], [1.906, 10.106, 6.843], [2.13, 1.106, 6.266], [8.992, 1.307, 11.427], [5.07, 1.144, 6.481], [5.334, 5.141, 7.499], [5.454, 8.72, 10.985], [4.747, 8.013, 12.265], [5.747, 1.316, 10.434], [7.731, 5.914, 9.489], [7.746, 10.481, 5.868], [3.649, 1.097, 5.683], [9.071, 6.394, 5.635], [5.187, 4.92, 10.133], [5.341, 3.148, 12.17], [9.815, 1.931, 7.368], [0.899, 1.515, 5.268], [5.525, 0.772, 13.267], [9.45, 4.824, 7.697], [9.256, 0.728, 8.307], [8.181, 7.773, 7.795], [7.981, 8.925, 5.429], [3.621, 5.157, 12.203], [6.83, 9.329, 11.729], [8.751, 1.072, 5.151], [10.125, 3.73, 12.872], [6.158, 7.912, 9.735], [1.146, 3.088, 9.821], [5.327, 9.171, 19.303], [7.032, 9.188, 23.42], [6.843, 5.26, 16.424], [8.782, 6.604, 22.321], [5.28, 1.352, 22.318], [3.439, 5.21, 19.77], [5.28, 6.602, 22.322], [5.427, 6.584, 16.026], [7.208, 5.337, 19.588], [4.642, 2.408, 16.206], [5.141, 2.268, 18.21], [6.771, 3.85, 14.855], [1.779, 10.483, 23.789], [8.775, 1.022, 20.137], [0.035, 5.195, 21.841], [0.148, 3.64, 18.162], [0.032, 9.191, 23.42], [1.78, 6.602, 22.325], [0.028, 10.445, 21.836], [1.782, 1.108, 20.199], [9.481, 7.493, 16.139], [3.529, 10.44, 21.834], [0.032, 3.939, 23.422], [7.032, 2.465, 22.03], [1.779, 2.789, 23.846], [5.3, 5.95, 20.191], [9.038, 7.433, 18.019], [0.158, 8.807, 18.22], [8.653, 3.929, 19.931], [8.782, 8.04, 23.848], [8.486, 5.324, 17.602], [5.28, 10.481, 23.791], [6.99, 10.364, 19.681], [0.032, 7.721, 22.03], [2.739, 1.895, 14.502], [3.17, 8.989, 17.824], [8.779, 10.481, 23.795], [3.535, 10.231, 19.674], [8.782, 1.353, 22.32], [3.532, 9.188, 23.419], [10.479, 10.269, 19.626], [1.781, 8.042, 23.849], [5.208, 1.202, 20.124], [8.0, 9.78, 14.813], [7.033, 10.438, 21.835], [3.53, 7.715, 22.033], [1.838, 9.142, 20.087], [8.436, 9.153, 19.138], [1.804, 6.439, 20.247], [5.007, 7.86, 17.563], [0.031, 2.473, 22.027], [1.782, 2.498, 18.688], [0.204, 1.088, 18.144], [7.032, 7.715, 22.031], [8.778, 5.231, 23.792], [1.793, 7.736, 18.673], [8.873, 6.497, 20.086], [2.008, 2.736, 16.666], [5.281, 2.789, 23.844], [3.527, 5.188, 21.839], [10.443, 4.957, 19.696], [3.706, 3.541, 18.751], [7.029, 5.189, 21.836], [3.53, 2.466, 22.031], [5.279, 5.23, 23.794], [3.53, 3.937, 23.422], [8.783, 2.79, 23.848], [1.778, 1.354, 22.317], [6.837, 6.989, 18.161], [5.281, 8.04, 23.845], [7.031, 3.937, 23.42], [1.781, 5.232, 23.801], [6.931, 1.239, 15.152], [3.226, 10.47, 15.773], [8.624, 4.32, 12.895], [1.31, 7.196, 14.342], [3.451, 6.498, 18.169], [10.046, 8.72, 14.531], [6.844, 1.095, 18.03], [6.37, 3.958, 18.138], [7.713, 6.085, 14.709], [8.788, 2.453, 18.258], [6.511, 8.156, 14.175], [0.995, 10.23, 15.221], [1.697, 3.955, 20.099], [0.893, 5.49, 15.771], [5.248, 9.239, 16.077], [8.823, 2.088, 16.104], [2.763, 6.974, 12.658], [0.353, 1.755, 15.52], [3.042, 4.613, 15.286], [3.438, 1.023, 18.132]]}, "structure_after_r2SCAN": {"cell_angstrom": [10.5, 10.5, 29.0], "elements": "Si O Si Si Si O O O O Si O O Si O O O O O Si O O Si O O Si Si O Si O Si O O O O Si O O Si O Si O O O Si Si O Si Si Si O Si O O O Si O O O O O O O O Si O O O O O Si O O O Hf Hf Hf Hf Hf Hf O Hf O Hf O O O O O Hf Hf O O O O Hf O O O Hf O O O O O Hf O O O O Hf Hf Hf Hf O O O O O O O O Hf O Hf O O O Hf O O O O Hf O O O O Hf O Hf O O Hf O Pr Pr O O O Dy O O O Dy Pr O O Pr O O Dy Dy O O", "tags": "11110110001110111110001100100110001001000111100100111100011001000011011112122121111121212221122221111212121121221211221111211221112211222222122211111111111111111111", "positions_angstrom": [[8.52, 9.104, 11.53], [9.445, 10.438, 11.769], [7.271, 5.191, 13.5], [2.155, 7.059, 9.42], [8.864, 7.868, 6.31], [7.539, 1.831, 12.11], [1.167, 5.732, 9.477], [5.533, 2.681, 6.648], [7.373, 4.471, 6.008], [2.384, 2.802, 8.863], [0.368, 7.165, 17.677], [9.446, 4.127, 10.117], [4.996, 4.7, 11.62], [10.433, 10.126, 8.538], [4.424, 9.748, 10.254], [8.857, 1.364, 9.768], [8.766, 8.364, 10.14], [3.212, 1.617, 9.634], [7.691, 7.5, 9.285], [9.747, 3.645, 5.359], [7.304, 3.575, 8.452], [9.928, 2.061, 5.739], [6.111, 5.584, 12.455], [0.041, 4.118, 14.268], [4.35, 5.27, 8.767], [6.373, 3.944, 7.158], [2.196, 7.692, 10.877], [0.784, 9.171, 7.526], [3.167, 4.187, 8.648], [3.17, 3.839, 15.108], [0.572, 4.821, 11.872], [6.188, 0.344, 5.629], [8.029, 0.079, 7.474], [1.421, 7.861, 8.212], [0.53, 4.518, 10.277], [2.064, 2.247, 7.4], [4.922, 0.519, 7.981], [5.9, 1.742, 11.971], [10.311, 8.581, 6.389], [8.949, 4.845, 6.14], [3.718, 6.763, 8.847], [9.996, 2.419, 12.233], [8.824, 8.213, 12.798], [8.462, 4.593, 8.958], [4.53, 0.696, 9.532], [1.906, 10.106, 6.843], [2.13, 1.106, 6.266], [8.961, 1.461, 11.398], [5.07, 1.144, 6.481], [5.334, 5.141, 7.499], [5.513, 8.785, 10.977], [4.872, 8.172, 12.331], [5.69, 1.399, 10.408], [7.791, 5.929, 9.53], [7.746, 10.481, 5.868], [3.649, 1.097, 5.683], [9.071, 6.394, 5.635], [5.278, 4.839, 10.035], [5.295, 3.214, 12.209], [9.815, 1.931, 7.368], [0.899, 1.515, 5.268], [5.367, 0.852, 13.232], [9.45, 4.824, 7.697], [9.256, 0.728, 8.307], [8.181, 7.773, 7.795], [7.981, 8.925, 5.429], [3.519, 5.176, 11.874], [6.906, 9.524, 11.596], [8.751, 1.072, 5.151], [10.008, 3.982, 12.767], [6.195, 7.903, 9.779], [1.164, 3.101, 9.84], [5.343, 10.022, 18.972], [7.031, 10.103, 22.992], [6.884, 5.994, 16.136], [8.781, 7.519, 21.894], [5.279, 2.268, 21.891], [3.428, 6.118, 19.347], [5.279, 7.517, 21.895], [5.493, 7.364, 15.735], [7.215, 6.188, 19.246], [4.575, 3.232, 15.797], [5.104, 3.106, 17.774], [6.806, 4.331, 14.822], [1.778, 11.398, 23.362], [8.773, 1.926, 19.701], [0.034, 6.111, 21.414], [0.127, 4.483, 17.806], [0.03, 10.106, 22.993], [1.779, 7.518, 21.898], [0.027, 11.36, 21.409], [1.815, 2.013, 19.808], [9.069, 8.318, 15.731], [3.528, 11.355, 21.407], [0.03, 4.854, 22.995], [7.031, 3.38, 21.603], [1.778, 3.704, 23.419], [5.285, 6.866, 19.769], [9.013, 8.302, 17.64], [0.124, 9.678, 17.727], [8.685, 4.817, 19.63], [8.781, 8.955, 23.42], [8.521, 6.075, 17.298], [5.279, 11.396, 23.364], [6.98, 11.236, 19.276], [0.031, 8.636, 21.603], [2.634, 2.6, 14.222], [3.265, 9.847, 17.382], [8.778, 11.397, 23.368], [3.524, 11.114, 19.23], [8.781, 2.268, 21.893], [3.53, 10.104, 22.992], [10.458, 11.124, 19.183], [1.78, 8.958, 23.422], [5.205, 2.08, 19.695], [8.285, 10.521, 14.413], [7.032, 11.354, 21.408], [3.529, 8.63, 21.606], [1.809, 10.042, 19.578], [8.467, 10.042, 18.785], [1.797, 7.382, 19.794], [5.072, 8.689, 17.254], [0.03, 3.388, 21.6], [1.821, 3.397, 18.314], [0.301, 1.934, 17.739], [7.031, 8.63, 21.604], [8.777, 6.146, 23.365], [1.798, 8.631, 18.154], [8.888, 7.381, 19.696], [1.979, 3.793, 16.287], [5.28, 3.704, 23.417], [3.526, 6.103, 21.412], [10.433, 5.851, 19.295], [3.745, 4.419, 18.386], [7.028, 6.104, 21.409], [3.529, 3.381, 21.604], [5.278, 6.145, 23.367], [3.529, 4.852, 22.995], [8.782, 3.705, 23.421], [1.777, 2.27, 21.89], [6.887, 7.805, 17.853], [5.28, 8.955, 23.418], [7.03, 4.852, 22.993], [1.78, 6.147, 23.374], [7.062, 1.731, 15.055], [3.505, 11.139, 14.991], [8.494, 4.537, 12.698], [1.296, 7.66, 14.214], [3.436, 7.34, 17.725], [10.222, 9.308, 14.175], [6.811, 1.918, 17.601], [6.416, 4.734, 17.849], [7.672, 6.525, 14.342], [8.732, 3.365, 17.906], [6.758, 8.776, 14.068], [1.248, 10.767, 14.866], [1.708, 4.877, 19.69], [0.756, 5.934, 15.568], [5.565, 10.066, 15.866], [8.914, 2.656, 15.883], [2.928, 6.98, 12.764], [0.454, 2.227, 15.407], [3.027, 5.37, 14.649], [3.393, 1.904, 17.711]]}, "notes_on_the_results": {"known_limit": "Where our DFT code holds a lanthanide's 4f shell in the core, it uses pslibrary's PAW files with an added f projector. That projector was set by agreement with VASP, so a repeat in VASP isn't wholly independent. "}, "run_times": ["melt and quench of 2 cells with the learned potential PET-MAD, 64 runs (164 atoms): 3,172 to 6,674 s each on 4 vCPUs (AMD EPYC, Intel Xeon).", "r²SCAN relaxation in our DFT code, 128 runs (164 atoms): 151 to 1,107 s each on 16 vCPUs (AMD EPYC, Intel Xeon).", "HSE06 single point in our DFT code, 4 runs (164 atoms): 592 to 872 s each on 16 vCPUs (AMD EPYC, Intel Xeon)."]}